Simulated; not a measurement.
{"formula": "Y2ZrCu", "space_group": "P4/mmm", "property": "electric field gradients and quadrupole couplings", "method": {"name": "r²SCAN", "program": "dft", "known_error": "In our tests on 74 crystals, none a known magnet or with a U, 83 quadrupole couplings lay typically 10% from the measured ones, but small ones can be far off, and in four salts with nearly degenerate d orbitals Fe's Mössbauer splittings were mostly 1.6 to 3 times too large."}, "notes": ["The gradients are for atoms at rest. Vzz is the tensor's principal value of largest size. A coupling is the size of eQVzz/h, for the isotope's tabulated quadrupole moment Q (Stone, IAEA, INDC(NDS)-0833, 2021).", "The gradients are those of the magnetic state, whose order, uneven filling of the orbitals or slight distortion can give a site a gradient or an asymmetry that the structure's symmetry forbids. Where it makes a site's atoms differ, the largest is given. An NQR line leaves out the hyperfine field of that order, which would split it."], "caution": "Some of these results are doubtful; see the notes after them.", "values": {"sites": {"Y": {"Vzz_1e21_V_per_m2": -3.09, "asymmetry": 0.0}, "Zr": {"Vzz_1e21_V_per_m2": 2.69, "asymmetry": 0.0, "isotope": "91Zr", "quadrupole_coupling_size_MHz": 11.5, "highest_NQR_line_MHz": 3.44}, "Cu": {"Vzz_1e21_V_per_m2": -1.65, "asymmetry": 0.0, "Vzz_axis": "along c", "isotope": "63Cu", "quadrupole_coupling_size_MHz": 8.78, "highest_NQR_line_MHz": 4.39}}}, "structure": {"cell": {"a": 3.394, "c": 8.368}, "sites": [["Y", "2g", 0, 0, 0.2853], ["Zr", "1c", 0.5, 0.5, 0], ["Cu", "1d", 0.5, 0.5, 0.5]], "relaxed_in": "r²SCAN", "starting_structure": "a calculated one from the Alexandria database"}, "ground_state": {"method": "r²SCAN", "program": "dft", "energy_above_hull_meV_per_atom": 98, "magnetic_order": "antiferromagnetic", "kind_of_order_is_decided_in_this_method": false}, "notes_on_the_results": {"notes": ["By Löwdin's projections, Cu's d orbitals hold 9.72 electrons, and dxy + dx²−y² − (dxz + dyz)/2 − dz² is −0.01, with z along the axis of Vzz. These counts move charge from anions to cations, so they compare only between sites with like neighbours, and to about 0.03 electron. A positive imbalance makes Vzz more positive, but uneven p orbitals, which aren't counted, often outweigh it.", "At Y and Zr, a coarser mesh of k-points may change the gradient by up to a quarter, or by 0.04 × 10²¹ V/m² where it is small.", "The remaining notes are on the crystal's structure and ground state.", "The magnetic order is undecided, since the lowest states are too close to rank with confidence. DFT often gives a metal weak moments that the real one lacks, so this one's may not be real."]}, "run_times": {"this_property": ["r²SCAN single point with electric field gradients, 2 runs (8 atoms, spin-polarised): 37 s (968 k-points) and 67 s (2,016 k-points) on 16 vCPUs (Intel Xeon).", "r²SCAN single point (8 atoms, 1,176 k-points, spin-polarised): 65 s on 16 vCPUs (Intel Xeon).", "Together these used 45 vCPU-minutes."]}}